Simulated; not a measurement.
{"formula": "Na2ScF5", "space_group": "Cmcm", "property": "orbital make-up of the electronic states", "method": {"name": "r²SCAN, with Löwdin's projections of the states", "program": "our DFT code", "known_error": "In our tests on 61 crystals, our DFT code and VASP agreed within 0.05 eV on a centre and 1 point on a share nine times in ten, but another choice of orbitals often changes a share by 10 to 60% of itself, and typically moves a centre by 0.1 eV, or by 0.3 for an early metal's d and 0.7 for a metal's p."}, "notes": ["Our DFT code projects the states on free atoms' orbitals, made orthogonal by Löwdin's method, and our own script averages over energy, so counts and shares are approximate.", "A shell's centre is the mean energy of the middle 80% of its filled states, over all its element's atoms, and its marks are the means around their 10% and 90% points. Its count includes its share of the bonds, so a formally empty shell has one too.", "What a shell has below the lowest energy that is counted, as in the 2s bands of N, O and F, is left out, so its count can be short.", "Energies are from the valence-band top, and states are counted down to −12 eV. A shell may have gaps between its marks, so its centre is a mean and needn't be a level. Weight in a distant band can pull a mark far out, and the centre too.", "The shares of the highest filled and the lowest empty state are means over any states that are degenerate with them. Those within 0.3 eV can differ, since a flatter band nearby can outweigh that state.", "The rest of the states lies in shells that aren't named, such as most elements' outer s, or in no orbital, as between the atoms. Most metals' empty p shells aren't projected on, so their neighbours' counts and shares take in part of that weight.", "The d shell of Sc is wide enough to take in part of the neighbours' states, so its weight in the filled states can be too high.", "The remaining notes are on the crystal's structure and ground state.", "The gap of a halide in r²SCAN is typically 25 to 35% too narrow, by our tests."], "structure": {"cell": {"a": 4.063, "b": 11.255, "c": 10.888}, "sites": [["Na", "8f", 0, 0.14, 0.0602], ["Sc", "4c", 0, 0.8297, 0.25], ["F", "4c", 0, 0.2989, 0.25], ["F", "8f", 0, 0.0457, 0.6234], ["F", "8f", 0, 0.2853, 0.6051]], "relaxed_in": "r²SCAN", "starting_structure": "a calculated one from the Alexandria database"}, "values": {"filled_shells": {"Sc 3d": {"electrons_per_atom": 1.0, "centre_eV": -1.88, "lower_mark_eV": -2.8, "upper_mark_eV": -0.9}, "F 2p": {"electrons_per_atom": 5.7, "centre_eV": -1.1, "lower_mark_eV": -2.3, "upper_mark_eV": -0.3}}, "shares_within_0.3_eV_of_the_valence_band_top_percent": {"F 2p": 99, "the rest": 1}, "shares_within_0.3_eV_of_the_conduction_band_bottom_percent": {"Sc 3d": 90, "F 2p": 7, "the rest": 3}, "shares_of_the_highest_filled_state_percent": {"F 2p": 100}, "shares_of_the_lowest_empty_state_percent": {"Sc 3d": 93, "F 2p": 6, "the rest": 1}}, "ground_state": {"method": "r²SCAN", "program": "our DFT code", "energy_above_hull_meV_per_atom": 29, "magnetic_order": "none"}, "run_times": {"this_property": ["Our DFT code, r²SCAN single point with density of states (16 atoms, 147 k-points, 1,125-point k-mesh for the density of states): 35 s on 16 vCPUs (Intel Xeon)."]}}